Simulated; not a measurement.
{"formula": "LiMgInF6", "space_group": "P4_2nm", "property": "relaxed structure and formation energy", "method": {"name": "r²SCAN", "program": "dft", "known_error": "On oxides and halides in our tests, it missed measured formation enthalpies by 0.07 eV per atom and volumes by 1% on average. Its competing phases and elements may have used any of our builds. Put on one zero, their energies agreed within 0.13 meV per atom in nine of ten, but about one magnetic run in fifty ended in another state."}, "notes": ["A learned potential took the relaxation's first steps, and DFT finished it. No distortion of lower symmetry was looked for, except any that an order of spins or orbitals brings, so the crystal may be unstable against one.", "The hull is built from a list of measured and predicted phases of these elements, in the same method. Most of those were relaxed by a learned potential and then loosely by DFT, which in a few left the potential's cell as it was.", "A label such as F1 counts that element's sites, in the structure's order.", "The formation energy is relative to bcc Li, hcp Mg, tetragonal In and F₂ molecules.", "The gap of a halide in r²SCAN is typically 25 to 35% too narrow, by our tests."], "structure": {"cell": {"a": 4.741, "c": 9.365}, "sites": [["Li", "2a", 0, 0, 0], ["Mg", "2a", 0, 0, 0.3309], ["In", "2a", 0, 0, 0.6661], ["F", "4c", 0.1906, 0.1906, 0.1693], ["F", "4c", 0.1963, 0.1963, 0.4927], ["F", "4c", 0.2041, 0.2041, 0.8331]], "relaxed_in": "r²SCAN", "before_relaxation": {"source": "a calculated one from the Alexandria database", "space_group": "P4_2nm", "cell": {"a": 4.826, "c": 9.518}, "sites": [["Li", "2a", 0, 0, 0], ["Mg", "2a", 0, 0, 0.3313], ["In", "2a", 0, 0, 0.6662], ["F", "4c", 0.191, 0.191, 0.1704], ["F", "4c", 0.1947, 0.1947, 0.4929], ["F", "4c", 0.2042, 0.2042, 0.8323]]}}, "values": {"formation_energy_eV_per_atom": -3.24, "energy_above_hull_meV_per_atom": 11, "cohesive_energy_eV_per_atom": 4.46, "band_gap_eV": 6.14, "gap_is_direct": true, "least_direct_gap_eV": 6.14, "density_g_per_cm3": 4.1, "volume_Å3_per_atom": 11.69, "magnetic_order": "none", "dimensions_of_bonding": 3, "is_polar": true, "nearest_neighbours_Å": {"Mg–F": 1.98, "Li–F": 2.04, "In–F": 2.07}, "neighbours": {"Li": "6 F (4 at 2.04 and 2 at 2.08 Å) [LiF₆ octahedron, angles 78 to 100°]", "Mg": "6 F (4 at 1.98 and 2 at 2.01 Å) [MgF₆ octahedron, angles 80 to 99°]", "In": "6 F (2 at 2.07, 2 at 2.08 and 2 at 2.09 Å) [InF₆ octahedron, angles 78 to 100°]", "F1": "1 Mg at 1.98 Å, 1 Li at 2.04 Å and 1 In at 2.07 Å", "F2": "1 Mg at 2.01 Å, 1 Li at 2.04 Å and 1 In at 2.09 Å", "F3": "1 Mg at 1.98 Å, 1 Li at 2.08 Å and 1 In at 2.08 Å"}, "shortest_distances_of_other_pairs_Å": {"Li–Mg": 3.1, "Li–In": 3.13, "Mg–In": 3.14}, "lowest_mixture_of_other_formulas": [{"formula": "LiInF4", "space_group": "I4_1/a", "share_of_atoms": 0.667, "formation_energy_eV_per_atom": -2.953, "structure_is_from": "our own calculations"}, {"formula": "MgF2", "space_group": "P4_2/mnm", "share_of_atoms": 0.333, "formation_energy_eV_per_atom": -3.835, "structure_is_from": "the Materials Project"}], "energy_above_that_mixture_meV_per_atom": 7}, "notes_on_the_results": {"notes": ["Through its 6 F, Li shares edges with 1 Mg and 1 In, and corners with 4 Mg and 4 In. Through its 6 F, Mg shares edges with 1 Li and 1 In, and corners with 4 Li and 4 In. Through its 6 F, In shares edges with 1 Li and 1 Mg, and corners with 4 Li and 4 Mg.", "The crystal lies 11 meV per atom above another structure of this formula, one from our own calculations in space group P312. That structure has a formation energy of −3.251 eV per atom and 11.2 Å³ per atom, and is listed with 9 atoms in its primitive cell. On its own mesh of k-points, that structure's gap is 6.2 eV in r²SCAN.", "The relaxed crystal is itself among the listed phases, one from Alexandria.", "No moments survive from a start with parallel spins.", "The band gap is direct, at Γ."]}, "run_times": {"relaxation_and_ground_state": ["The learned potential PET-MAD, first guess at the structure, which DFT may not use (18 atoms): 14 s on 4 vCPUs (Intel Xeon).", "r²SCAN single point, 2 runs (18 atoms): 11 s (75 k-points, spin-polarised) and 19 s (192 k-points) on 4 vCPUs (AMD EPYC).", "r²SCAN relaxation (18 atoms, 75 k-points, 5 steps): 12 s on 4 vCPUs (AMD EPYC).", "r²SCAN single point with band energies (18 atoms, 75 k-points, bands at 58 k-points): 8 s on 16 vCPUs (AMD EPYC).", "r²SCAN single point with band energies (18 atoms, 75 k-points, bands at 3 k-points): 9 s on 4 vCPUs (AMD EPYC).", "Together these used 6.5 vCPU-minutes."]}}